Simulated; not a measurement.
{"series": "Ions by the loss of OH from Si(OH)X2, in the gas", "what_changes": "the ligand X", "about": "These values are gathered from the members' own records, and the series may have further members that aren't given here. A pair of members is compared in the methods that have both. The methods disagree on it if two put it in opposite orders, each by more than any stated margin, and it's otherwise too close to tell if one is within that margin. Signs are counted likewise. A percentage is null where the mean size is within the margin. Agreement between methods doesn't show that they're right.", "quantities": [{"quantity": "the threshold at 0 K of dissociative attachment, with the electron on what is lost, in eV", "methods_and_checks": ["A threshold is the least energy that an electron has to bring for the parts at rest, with no barrier or resonance calculated, and a negative one means that the step gives out energy. Single points in PySCF, in a triple-zeta basis with diffuse functions (quadruple zeta for CCSD(T)), on ωB97X-D3(BJ) structures, with a shared spin–orbit shift and, unless the value is vertical, zero-point energy. A member may never have been made. Each ion has the lowest form that any start reached. Other isomers weren't searched for, and may lie lower. Thresholds of attachment aren't checked against measurements."], "members": [{"member": "e⁻ + SiH2(OH) → SiH2 + OH⁻ (X = H)", "ωB97M-V": 2.41, "PBE0-D3(BJ)": 2.74, "r²SCAN-D4": 2.86, "B2GP-PLYP-D3(BJ)": 2.56, "CCSD(T)": 2.44}, {"member": "e⁻ + SiMe2(OH) → SiMe2 + OH⁻ (X = Me)", "ωB97M-V": 2.47, "PBE0-D3(BJ)": 2.78, "r²SCAN-D4": 2.89, "B2GP-PLYP-D3(BJ)": 2.61, "CCSD(T)": 2.51}, {"member": "e⁻ + SiF2(OH) → SiF2 + OH⁻ (X = F)", "ωB97M-V": 1.49, "PBE0-D3(BJ)": 1.87, "r²SCAN-D4": 2.02, "B2GP-PLYP-D3(BJ)": 1.69, "CCSD(T)": 1.62}, {"member": "e⁻ + SiCl2(OH) → SiCl2 + OH⁻ (X = Cl)", "ωB97M-V": 1.69, "PBE0-D3(BJ)": 2.01, "r²SCAN-D4": 2.13, "B2GP-PLYP-D3(BJ)": 1.84, "CCSD(T)": 1.77}, {"member": "e⁻ + Si(NMe2)2(OH) → Si(NMe2)2 + OH⁻ (X = NMe2, dimethylamido)", "ωB97M-V": 1.61, "PBE0-D3(BJ)": 1.9, "r²SCAN-D4": 1.99, "B2GP-PLYP-D3(BJ)": 1.72, "CCSD(T)": 1.65}, {"member": "e⁻ + Si(OH)(OMe)2 → Si(OMe)2 + OH⁻ (X = OMe, methoxo)", "ωB97M-V": 1.49, "PBE0-D3(BJ)": 1.82, "r²SCAN-D4": 1.94, "B2GP-PLYP-D3(BJ)": 1.64, "CCSD(T)": 1.58}, {"member": "e⁻ + Si(OH)(OEt)2 → Si(OEt)2 + OH⁻ (X = OEt, ethoxo)", "ωB97M-V": 1.49, "PBE0-D3(BJ)": 1.82, "r²SCAN-D4": 1.94, "B2GP-PLYP-D3(BJ)": 1.64, "CCSD(T)": 1.57}, {"member": "e⁻ + Si(OH)(OtBu)2 → Si(OtBu)2 + OH⁻ (X = OtBu, tert-butoxo)", "ωB97M-V": 1.57, "PBE0-D3(BJ)": 1.9, "r²SCAN-D4": 2.02, "B2GP-PLYP-D3(BJ)": 1.71}], "agreement": {"margin": 0.05, "all methods": {"on_each_member's_sign": {"agree": 8, "disagree": 0}, "on_each_pair's_order": {"agree": 19, "disagree": 0, "too_close_to_tell": 9}}, "PBE0-D3(BJ) against ωB97M-V": {"on_each_member's_sign": {"agree": 8, "disagree": 0}, "on_each_pair's_order": {"agree": 21, "disagree": 0, "too_close_to_tell": 7}, "mean_difference": 0.327, "mean_absolute_difference_as_percent_of_the_mean_size": 18.4, "mean_absolute_difference_in_changes_between_members_as_percent_of_their_mean_size": 6.3}, "r²SCAN-D4 against ωB97M-V": {"on_each_member's_sign": {"agree": 8, "disagree": 0}, "on_each_pair's_order": {"agree": 19, "disagree": 0, "too_close_to_tell": 9}, "mean_difference": 0.446, "mean_absolute_difference_as_percent_of_the_mean_size": 25.1, "mean_absolute_difference_in_changes_between_members_as_percent_of_their_mean_size": 10.2}, "B2GP-PLYP-D3(BJ) against ωB97M-V": {"on_each_member's_sign": {"agree": 8, "disagree": 0}, "on_each_pair's_order": {"agree": 21, "disagree": 0, "too_close_to_tell": 7}, "mean_difference": 0.149, "mean_absolute_difference_as_percent_of_the_mean_size": 8.4, "mean_absolute_difference_in_changes_between_members_as_percent_of_their_mean_size": 5.9}, "CCSD(T) against ωB97M-V": {"on_each_member's_sign": {"agree": 7, "disagree": 0}, "on_each_pair's_order": {"agree": 17, "disagree": 0, "too_close_to_tell": 4}, "mean_difference": 0.07, "mean_absolute_difference_as_percent_of_the_mean_size": 3.9, "mean_absolute_difference_in_changes_between_members_as_percent_of_their_mean_size": 8.8}}}, {"quantity": "the threshold at 0 K of dissociative ionisation, in eV", "methods_and_checks": ["A threshold is the least energy that an electron has to bring for the parts at rest, with no barrier or resonance calculated, and a negative one means that the step gives out energy. Single points in PySCF, in a triple-zeta basis with diffuse functions (quadruple zeta for CCSD(T)), on ωB97X-D3(BJ) structures, with a shared spin–orbit shift and, unless the value is vertical, zero-point energy. A member may never have been made. Each ion has the lowest form that any start reached. Other isomers weren't searched for, and may lie lower. The check that follows covers only the members that are marked as within it. On 16 measured thresholds of dissociative ionisation (of halomethanes, three hydrides and three carbonyls), ωB97M-V is off by a mean of 0.25 eV (2.1%), which passes the limit of 3% that was set beforehand, as do its trends."], "members": [{"member": "e⁻ + SiH2(OH) → SiH2⁺ + OH + 2 e⁻ (X = H)", "ωB97M-V": 13.17, "PBE0-D3(BJ)": 13.25, "r²SCAN-D4": 13.34, "B2GP-PLYP-D3(BJ)": 13.2, "CCSD(T)": 13.33}, {"member": "e⁻ + SiMe2(OH) → SiMe2⁺ + OH + 2 e⁻ (X = Me)", "ωB97M-V": 11.92, "PBE0-D3(BJ)": 11.92, "r²SCAN-D4": 11.99, "B2GP-PLYP-D3(BJ)": 11.99, "CCSD(T)": 12.13}, {"member": "e⁻ + SiF2(OH) → SiF2⁺ + OH + 2 e⁻ (X = F)", "ωB97M-V": 13.98, "PBE0-D3(BJ)": 14.06, "r²SCAN-D4": 14.08, "B2GP-PLYP-D3(BJ)": 14.07, "CCSD(T)": 14.17}, {"member": "e⁻ + SiCl2(OH) → SiCl2⁺ + OH + 2 e⁻ (X = Cl)", "ωB97M-V": 13.02, "PBE0-D3(BJ)": 13.05, "r²SCAN-D4": 13.07, "B2GP-PLYP-D3(BJ)": 13.08, "CCSD(T)": 13.17}, {"member": "e⁻ + Si(NMe2)2(OH) → Si(NMe2)2⁺ + OH + 2 e⁻ (X = NMe2, dimethylamido)", "ωB97M-V": 10.88, "PBE0-D3(BJ)": 10.82, "r²SCAN-D4": 10.83, "B2GP-PLYP-D3(BJ)": 10.83, "CCSD(T)": 10.96}, {"member": "e⁻ + Si(OH)(OMe)2 → Si(OMe)2⁺ + OH + 2 e⁻ (X = OMe, methoxo)", "ωB97M-V": 11.8, "PBE0-D3(BJ)": 11.82, "r²SCAN-D4": 11.83, "B2GP-PLYP-D3(BJ)": 11.8, "CCSD(T)": 11.96}, {"member": "e⁻ + Si(OH)(OEt)2 → Si(OEt)2⁺ + OH + 2 e⁻ (X = OEt, ethoxo)", "ωB97M-V": 11.57, "PBE0-D3(BJ)": 11.55, "r²SCAN-D4": 11.56, "B2GP-PLYP-D3(BJ)": 11.59, "CCSD(T)": 11.75}, {"member": "e⁻ + Si(OH)(OtBu)2 → Si(OtBu)2⁺ + OH + 2 e⁻ (X = OtBu, tert-butoxo)", "ωB97M-V": 11.23, "PBE0-D3(BJ)": 11.19, "r²SCAN-D4": 11.19, "B2GP-PLYP-D3(BJ)": 11.22}], "agreement": {"margin": 0.05, "all methods": {"on_each_member's_sign": {"agree": 8, "disagree": 0}, "on_each_pair's_order": {"agree": 28, "disagree": 0}}, "PBE0-D3(BJ) against ωB97M-V": {"on_each_member's_sign": {"agree": 8, "disagree": 0}, "on_each_pair's_order": {"agree": 28, "disagree": 0}, "mean_difference": 0.0112, "mean_absolute_difference_as_percent_of_the_mean_size": 0.3, "mean_absolute_difference_in_changes_between_members_as_percent_of_their_mean_size": 4.9}, "r²SCAN-D4 against ωB97M-V": {"on_each_member's_sign": {"agree": 8, "disagree": 0}, "on_each_pair's_order": {"agree": 28, "disagree": 0}, "mean_difference": 0.04, "mean_absolute_difference_as_percent_of_the_mean_size": 0.5, "mean_absolute_difference_in_changes_between_members_as_percent_of_their_mean_size": 7.0}, "B2GP-PLYP-D3(BJ) against ωB97M-V": {"on_each_member's_sign": {"agree": 8, "disagree": 0}, "on_each_pair's_order": {"agree": 28, "disagree": 0}, "mean_difference": 0.0262, "mean_absolute_difference_as_percent_of_the_mean_size": 0.3, "mean_absolute_difference_in_changes_between_members_as_percent_of_their_mean_size": 4.4}, "CCSD(T) against ωB97M-V": {"on_each_member's_sign": {"agree": 7, "disagree": 0}, "on_each_pair's_order": {"agree": 21, "disagree": 0}, "mean_difference": 0.161, "mean_absolute_difference_as_percent_of_the_mean_size": 1.3, "mean_absolute_difference_in_changes_between_members_as_percent_of_their_mean_size": 3.6}}}, {"quantity": "the threshold at 0 K of dissociative attachment, with the electron on what remains, in eV", "methods_and_checks": ["A threshold is the least energy that an electron has to bring for the parts at rest, with no barrier or resonance calculated, and a negative one means that the step gives out energy. Single points in PySCF, in a triple-zeta basis with diffuse functions (quadruple zeta for CCSD(T)), on ωB97X-D3(BJ) structures, with a shared spin–orbit shift and, unless the value is vertical, zero-point energy. A member may never have been made. Each ion has the lowest form that any start reached. Other isomers weren't searched for, and may lie lower. Thresholds of attachment aren't checked against measurements."], "members": [{"member": "e⁻ + SiH2(OH) → SiH2⁻ + OH (X = H)", "ωB97M-V": 3.14, "PBE0-D3(BJ)": 3.07, "r²SCAN-D4": 3.09, "B2GP-PLYP-D3(BJ)": 3.28, "CCSD(T)": 3.16}, {"member": "e⁻ + SiMe2(OH) → SiMe2⁻ + OH (X = Me)", "ωB97M-V": 3.85, "PBE0-D3(BJ)": 3.81, "r²SCAN-D4": 3.85, "B2GP-PLYP-D3(BJ)": 3.94, "CCSD(T)": 3.84}, {"member": "e⁻ + SiF2(OH) → SiF2⁻ + OH (X = F)", "ωB97M-V": 2.99, "PBE0-D3(BJ)": 3.0, "r²SCAN-D4": 3.14, "B2GP-PLYP-D3(BJ)": 3.16, "CCSD(T)": 3.15}, {"member": "e⁻ + SiCl2(OH) → SiCl2⁻ + OH (X = Cl)", "ωB97M-V": 2.32, "PBE0-D3(BJ)": 2.29, "r²SCAN-D4": 2.4, "B2GP-PLYP-D3(BJ)": 2.41, "CCSD(T)": 2.38}, {"member": "e⁻ + Si(OH)(OEt)2 → Si(OEt)2⁻ + OH (X = OEt, ethoxo)", "ωB97M-V": 3.5, "PBE0-D3(BJ)": 3.48, "r²SCAN-D4": 3.57, "B2GP-PLYP-D3(BJ)": 3.65, "CCSD(T)": 3.57}], "agreement": {"margin": 0.05, "all methods": {"on_each_member's_sign": {"agree": 5, "disagree": 0}, "on_each_pair's_order": {"agree": 9, "disagree": 0, "too_close_to_tell": 1}}, "PBE0-D3(BJ) against ωB97M-V": {"on_each_member's_sign": {"agree": 5, "disagree": 0}, "on_each_pair's_order": {"agree": 10, "disagree": 0}, "mean_difference": -0.03, "mean_absolute_difference_as_percent_of_the_mean_size": 1.1, "mean_absolute_difference_in_changes_between_members_as_percent_of_their_mean_size": 5.0}, "r²SCAN-D4 against ωB97M-V": {"on_each_member's_sign": {"agree": 5, "disagree": 0}, "on_each_pair's_order": {"agree": 9, "disagree": 0, "too_close_to_tell": 1}, "mean_difference": 0.05, "mean_absolute_difference_as_percent_of_the_mean_size": 2.2, "mean_absolute_difference_in_changes_between_members_as_percent_of_their_mean_size": 13.4}, "B2GP-PLYP-D3(BJ) against ωB97M-V": {"on_each_member's_sign": {"agree": 5, "disagree": 0}, "on_each_pair's_order": {"agree": 10, "disagree": 0}, "mean_difference": 0.128, "mean_absolute_difference_as_percent_of_the_mean_size": 4.1, "mean_absolute_difference_in_changes_between_members_as_percent_of_their_mean_size": 6.2}, "CCSD(T) against ωB97M-V": {"on_each_member's_sign": {"agree": 5, "disagree": 0}, "on_each_pair's_order": {"agree": 9, "disagree": 0, "too_close_to_tell": 1}, "mean_difference": 0.06, "mean_absolute_difference_as_percent_of_the_mean_size": 2.0, "mean_absolute_difference_in_changes_between_members_as_percent_of_their_mean_size": 10.9}}}]}